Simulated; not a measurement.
{"molecule": "Ir(EtCp)(CO)2", "what": "The cross section and rate for the ionisation of dicarbonyl(ethylcyclopentadienyl)iridium by electrons, with its polarisability, in the gas", "formula": "C9H9IrO2", "ligands": {"EtCp": "ethylcyclopentadienyl", "CO": "carbonyl"}, "about": "Each species is calculated as one molecule in vacuum, in its lowest form found. Molecules are chosen to fill series, and some have never been made.", "series": ["The ions of M(EtCp)(CO)2, in the gas", "The ions of Ir(CO)2X, in the gas", "The ions of Ir(EtCp)(CO)ₙ, in the gas"], "method": {"structure": "The lowest form found of the neutral, a singlet, from starts that the learned potential OrbMol-v2 proposed. It was relaxed in ωB97X-D3(BJ), in PySCF.", "cross_section": "The binary-encounter-Bethe (BEB) model of Kim and Rudd (Phys. Rev. A 50, 3954), a formula with no fitted constant, on the binding and kinetic energies of Hartree–Fock orbitals from PySCF 2.15.1. Those are in def2-TZVP. The level with the largest share (98%) of the orbital that ωB97X-D3(BJ)'s ion lacks is moved to ωB97M-V's vertical ionisation energy, as is any that lies above that, and the others keep Hartree–Fock's energies, which are often too deep. The rates depend strongly on those levels, so they're rougher than the peak. It's the total over all the ions that a collision gives, but leaves out excitation followed by autoionisation. Orbitals of like energies are listed together. Atoms beyond Ne have that basis uncontracted, and SBKJC core potentials, after Huo and Kim (Chem. Phys. Lett. 319, 576). Ionisation from those cores is left out.", "on_G₀W₀'s_levels": "The same sum, on ωB97X-D3(BJ)'s orbitals in that basis, with their binding energies from PySCF's G₀W₀ (density-fitted, by analytic continuation), and with no level moved. Each estimates a band of the photoelectron spectrum, without spin–orbit coupling, though beyond about 20 eV a real band often breaks up into satellites. Levels that DFT puts deeper than 40 eV only keep DFT's energies, and are marked so. A level's make-up is Löwdin's, in the free atoms' orbitals.", "dipole_and_polarisability": "ωB97M-V without its VV10 term, in PySCF, with all electrons in x2c-TZVPPall and diffuse functions. The polarisability is the electronic part alone, from the dipole in small static fields."}, "checks_against_measurements": ["On 1 measured peak cross section of a transition metal's compound, BEB on Hartree–Fock's levels is off by 0.30 Å² (2.0%), but that is too few to judge. BEB on G₀W₀'s levels is off by 9.7%.", "The rates, and the cross sections away from the peak, aren't checked.", "On 23 measured first photoelectron bands of transition metals' compounds (mostly closed shells), G₀W₀ is off by a mean of 0.25 eV (2.6%) and at most 0.7 eV, which passes the limit of 5% that was set beforehand. Their deeper levels aren't checked.", "On 16 measured polarisabilities (of hydrides, halides, three metallocenes and OsO4), ωB97M-V is off by a mean of 0.31 Å³ (3.6%), which passes the limit of 6% that was set beforehand, as do its trends. It had no case like this one, so this counts as unchecked."], "vertical_ionisation_energy_eV": {"ωB97M-V": 7.46, "PBE0-D3(BJ)": 7.43, "r²SCAN-D4": 7.39, "B2GP-PLYP-D3(BJ)": 7.5}, "Hartree–Fock_orbitals_[binding_eV,kinetic_eV,electrons]": [[7.6, 38.1, 2, "moved to the ionisation energy"], [10.0, 51.3, 2], [10.3, 33.7, 2], [10.9, 55.0, 2], [11.6, 54.3, 2], [11.7, 45.1, 2], [13.5, 31.5, 2], [13.8, 33.0, 2], [14.1, 34.9, 2], [14.9, 31.7, 2], [15.3, 35.2, 4], [15.8, 34.2, 2], [16.4, 31.9, 2], [16.5, 53.5, 2], [17.1, 31.2, 2], [17.1, 48.6, 6], [18.1, 53.4, 2], [18.7, 50.8, 2], [19.3, 33.8, 2], [20.5, 32.5, 2], [21.0, 36.8, 2], [21.4, 67.0, 2], [22.1, 57.8, 2], [23.5, 35.8, 2], [26.5, 40.2, 2], [27.0, 40.9, 2], [29.1, 36.7, 2], [32.9, 37.7, 2], [40.2, 77.0, 4], [66.9, 59.9, 6], [114.3, 45.7, 2], [307.1, 436.0, 18], [561.3, 794.4, 4]], "BEB_cross_section_Å²": {"8 eV": 0.126, "10 eV": 0.614, "12 eV": 1.57, "15 eV": 3.6, "20 eV": 8.3, "30 eV": 16.3, "50 eV": 23.5, "70 eV": 25.4, "100 eV": 25.2, "200 eV": 20.6, "500 eV": 12.4, "1000 eV": 7.59}, "its_peak": {"eV": 80, "Å²": 25.6}, "BEB_rate_coefficient_for_Maxwellian_electrons_m³_per_s": {"kT = 2 eV": {"value": 9.2e-16, "with_the_methods'_highest_and_lowest_ionisation_energies": [9e-16, 9.5e-16]}, "kT = 3 eV": {"value": 5.8e-15, "with_the_methods'_highest_and_lowest_ionisation_energies": [5.7e-15, 5.9e-15]}, "kT = 5 eV": {"value": 3.3e-14, "with_the_methods'_highest_and_lowest_ionisation_energies": [3.3e-14, 3.3e-14]}, "kT = 10 eV": {"value": 1.7e-13, "with_the_methods'_highest_and_lowest_ionisation_energies": [1.7e-13, 1.7e-13]}}, "on_G₀W₀'s_levels": {"G₀W₀_levels_[binding_eV,kinetic_eV,electrons,make-up]": [[7.4, 42.8, 2, "59% C 2p, 22% Ir 5d"], [8.3, 50.4, 2, "77% Ir 5d"], [9.3, 53.7, 2, "72% Ir 5d"], [9.9, 38.2, 2, "69% C 2p"], [10.1, 56.6, 2, "67% Ir 5d, 23% O 2p"], [10.7, 43.8, 2, "49% C 2p, 38% Ir 5d"], [12.7, 33.2, 4, "63% C 2p, 34% H 1s"], [13.0, 35.3, 2, "77% C 2p"], [13.8, 35.5, 6, "74% C 2p"], [14.3, 35.3, 2, "70% C 2p, 21% H 1s"], [15.0, 35.5, 2, "64% C 2p"], [15.0, 51.3, 6, "59% O 2p, 33% C 2p"], [15.6, 33.5, 2, "55% C 2p"], [15.6, 43.4, 2, "44% C 2p, 42% O 2p"], [15.9, 57.7, 2, "37% O 2p, 23% Ir 5d"], [16.2, 53.5, 2, "43% O 2p, 30% C 2p"], [17.3, 33.9, 2, "58% C 2p, 20% H 1s"], [18.3, 33.0, 2, "50% C 2p, 24% H 1s"], [18.4, 64.0, 2, "33% O 2p, 28% C 2s"], [18.6, 38.5, 2, "47% C 2p, 25% C 2s"], [18.9, 52.0, 2, "32% C 2s, 23% C 2p"], [20.8, 36.6, 2, "38% C 2s, 31% C 2p"], [23.0, 41.4, 4, "54% C 2s, 28% C 2p"], [25.0, 37.5, 2, "60% C 2s, 21% C 2p"], [27.7, 38.2, 2, "63% C 2s, 25% C 2p"], [33.9, 78.1, 4, "57% O 2s"], [59.7, 60.6, 4, "98% Ir 5p", "DFT's"], [60.5, 60.1, 2, "97% Ir 5p", "DFT's"], [103.1, 46.7, 2, "95% Ir 5s", "DFT's"], [280.9, 435.5, 18, "99% C 1s", "DFT's"], [524.6, 793.7, 4, "100% O 1s", "DFT's"]], "BEB_cross_section_Å²": {"8 eV": 0.131, "10 eV": 0.938, "12 eV": 2.42, "15 eV": 5.19, "20 eV": 11.4, "30 eV": 20.7, "50 eV": 28.4, "70 eV": 30.2, "100 eV": 29.6, "200 eV": 23.8, "500 eV": 14.2, "1000 eV": 8.63}, "its_peak": {"eV": 76, "Å²": 30.2}, "BEB_rate_coefficient_for_Maxwellian_electrons_m³_per_s": {"kT = 2 eV": 1.3e-15, "kT = 3 eV": 8.2e-15, "kT = 5 eV": 4.5e-14, "kT = 10 eV": 2.2e-13}, "agreement": "Its first level, at 7.40 eV, is 1% below ωB97M-V's vertical ionisation energy without its spin–orbit shift. Its peak is 18% above that on Hartree–Fock's levels, and its rate at kT = 3 eV is 42% above theirs."}, "in_ωB97M-V": {"dipole_moment_D": 3.85, "mean_polarisability_Å³": 20.9}, "atoms_in_ωB97X-D3(BJ)_Å": "Ir 0.000 0.000 0.000; C 0.171 -2.279 0.119; C -1.111 -1.913 0.601; C -2.451 -2.352 0.072; C -2.507 -2.509 -1.446; C -0.901 -1.060 1.752; C 0.499 -0.953 2.012; C 1.163 -1.651 0.958; H 0.378 -2.911 -0.743; H -3.209 -1.624 0.403; H -2.714 -3.308 0.559; H -3.513 -2.817 -1.769; H -1.797 -3.273 -1.799; H -2.254 -1.559 -1.942; H -1.697 -0.627 2.357; H 0.968 -0.411 2.831; H 2.242 -1.756 0.846; C 1.219 0.782 -1.167; O 1.986 1.247 -1.886; C -1.205 1.363 -0.371; O -1.973 2.193 -0.581", "run_times": ["ωB97X-D3(BJ) relaxations of a neutral species, with its vibrations, and its single points in four functionals and with spin–orbit coupling, and its ions at that structure, its Hartree–Fock orbitals and its dipole in small fields, in PySCF (21 atoms): 2,361 s on 16 vCPUs (AMD EPYC).", "ωB97X-D3(BJ) single points of a neutral and its cation, with the neutral's Hartree–Fock orbitals and G0W0 levels, in PySCF (21 atoms): 451 s on 16 vCPUs (AMD EPYC)."]}